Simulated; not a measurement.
{"formula": "InTiIrO6", "space_group": "P4_2nm", "property": "Mössbauer parameters", "of": {"nucleus": "193Ir"}, "method": {"name": "r²SCAN", "program": "dft", "known_error": "These runs use the DFT code's usual PAW data, as the ground state did."}, "notes": ["The hyperfine field rests on the calculated magnetic order, leaves out its orbital and dipolar parts, which can be as large, and isn't given as a value. It has hardly been tested at this nucleus, and may be several times off.", "Spin–orbit coupling is left out, which can move the gradients at and beside In and Ir. In our tests it moved some heavy elements' by next to nothing, and Bi's in Bi₂Se₃ by over half.", "The gradients are those of the magnetic state, whose order, uneven filling of the orbitals or slight distortion can give a site a gradient or an asymmetry that the structure's symmetry forbids.", "The gradient at Ir depends on how its open d shell is filled, which spin–orbit coupling, left out here, can change. In our tests on four salts of Fe with nearly degenerate d orbitals, the splittings were mostly 1.6 to 3 times too large.", "A range runs over a site's atoms, which the magnetic state makes differ.", "The remaining notes are on the crystal's structure and ground state.", "The magnetic orders were compared without spin–orbit coupling, which is strong on Ir, and can change which is lowest.", "r²SCAN can choose the wrong magnetic order, or give one to a crystal that really has none."], "caution": "The crystal's structure or ground state is in some doubt; see the notes after the results.", "values": {"sites": {"Ir": {"isomer_shift_mm_per_s": {"from": -0.14, "to": -0.12}, "quadrupole_splitting_mm_per_s": 3.45, "Vzz_1e21_V_per_m2": 22.4, "asymmetry": {"from": 0.03, "to": 0.05}, "Vzz_axis": "at right angles to c (towards a neighbouring O)", "contact_hyperfine_field_T": null}}}, "structure": {"cell": {"a": 4.655, "c": 9.427}, "sites": [["In", "2a", 0, 0, 0], ["Ti", "2a", 0, 0, 0.3341], ["Ir", "2a", 0, 0, 0.6665], ["O", "4c", 0.1803, 0.1803, 0.4983], ["O", "4c", 0.2032, 0.2032, 0.8211], ["O", "4c", 0.2091, 0.2091, 0.1783]], "relaxed_in": "r²SCAN", "starting_structure": "a calculated one from the Alexandria database"}, "ground_state": {"method": "r²SCAN", "program": "dft", "energy_above_hull_meV_per_atom": 58, "magnetic_order": "antiferromagnetic"}, "notes_on_the_results": {"notes": ["The parameters are for atoms at rest. Velocities are for the γ ray of 73 keV. The splitting has the sign of eQVzz, for the ground level's tabulated quadrupole moment Q of +751 mb (Stone, IAEA, INDC(NDS)-0833, 2021).", "At Ir the calculation gives a contact hyperfine field of size 62.6 T.", "By Löwdin's projections in the DFT code, Ir's d orbitals hold 6.72 electrons, and dxy + dx²−y² − (dxz + dyz)/2 − dz² is +0.48, with z along the axis of Vzz. These counts move charge from anions to cations, so they compare only between sites with like neighbours, and to about 0.03 electron. A positive imbalance makes Vzz more positive, but uneven p orbitals, which aren't counted, often outweigh it.", "The isomer shift is against Ir metal, from the density at the nucleus by a straight line that is fitted to the measured shifts of 7 sites. So few sites make the known error itself unsure, and five of them are complex ions, which we calculated in salts of our own choice.", "The remaining notes are on the crystal's structure and ground state.", "Without a U, the gap in r²SCAN of a compound with moments on an open d shell can be several times too narrow.", "By the formula's charges, its Ir has four 5d electrons, and in an octahedron spin–orbit coupling usually leaves such an ion with no moment (J = 0). So the real crystal may well have no moments on Ir, and no order of them. In our tests K₂OsBr₆ and Ba₂YIrO₆ kept their moments even with the coupling, though both are really non-magnetic (Warzanowski et al., doi:10.1103/PhysRevB.108.125120, 2023; and Hammerath et al., arXiv:1707.06027, 2017)."]}, "run_times": {"this_property": ["r²SCAN single point with electric field gradients (36 atoms, 96 k-points, spin-polarised): 2.1 min on 4 vCPUs (Intel Xeon).", "r²SCAN single point (36 atoms, 96 k-points, spin-polarised): 53 s on 16 vCPUs (Intel Xeon).", "Together these used 23 vCPU-minutes."]}}